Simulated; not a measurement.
{"material": "amorphous Ta₀.₆P₀.₄O₂.₅ on GaN", "family": "amorphous insulators on GaN and silicon carbide", "design": {"channel": "GaN", "host": "Ta", "guest": "P", "share": 0.4, "nitrogen": 0}, "what": "one cell of amorphous Ta₀.₆P₀.₄O₂.₅", "formula": "Ta18O75P12", "method": "Quenched from the melt with the learned potential PET-MAD, which also gave the vibrations, and relaxed with its cell in r²SCAN (our DFT code). The gap with vibrations is from one snapshot, so its difference from the gap at rest is noisy. A gap is at Γ. It passes over one filled level for every 20 anions, and up to as many empty ones that are spread over fewer than ten atoms. The optical permittivity is from r²SCAN in VASP.", "check_against_measurements": {"summary": "Barriers for holes were compared with 18 photoemission values from three groups, mostly of simple oxides on GaN. A change of insulator within one group's values was 0.63 eV off, against 1.03 eV for predicting no change, but among the metal oxides alone it was hardly better than predicting no change. Barriers for electrons failed the same check (1.6 eV off, no better than no change), and oxynitrides, the interface's own dipole and the other properties are unchecked.", "properties": {"barrier for holes": {"bar": "missed, with an error in a change of 0.63 eV, where 0.5 was allowed and predicting no change gives 1.03", "least_change_taken_as_resolved": "0.65 eV"}}, "failed": {"barrier for electrons": "an error in a change of 1.63 eV, against a bar of 0.50 and 1.60 for predicting no change"}}, "known_limit": "Against 12 measured cases on GaN and SiC, ten of this method's conduction edges were within about 0.8 eV, as often high as low. MgO's was about 3 eV too low, and that of an oxide of Al and Ti 1.5 eV too high. So a change in the barrier for electrons between insulators was no better than predicting none.", "caveats": ["By our own rule, a cell is partly crystallised if its cations' strongest Bragg peak is over half a perfect crystal's. Glassy ones have 0.15 to 0.4 of it, and some lie between.", "The hybrid's gaps of these glasses can miss those of real films by about 2 eV either way. Silica's is 9.9 eV against a measured 8.9 (Afanas'ev and Stesmans, 2000), and MgO's barriers on GaN are 2.3 eV for holes and 0.1 for electrons, against a measured 1.2 and 2.8 (Supardan and colleagues, 2019)."], "quench_ps": 13.8, "partly_crystallised": false, "density_g_cm3": 4.881, "optical_permittivity_zz": 3.189, "gap_ev": {"r2scan": 3.922, "hse06": 5.037, "dielectric_dependent_pbe0": 6.423, "dielectric_dependent_pbe0_with_vibrations": 6.218}, "cations": {"P": {"anions_around": 4.0, "median_bond_angstrom": 1.534}, "Ta": {"anions_around": 5.833, "median_bond_angstrom": 1.972}}, "largest_force_left_ev_angstrom": 0.064, "structure_from_learned_potential": {"lattice_angstrom": [[11.776, 0.0, 0.0], [0.0, 11.776, 0.0], [0.0, 0.0, 11.776]], "sites_fractional": [["O", 0.4665, 0.2785, 0.8372], ["P", 0.3035, 0.5746, 0.2837], ["Ta", 0.1519, 0.7765, 0.407], ["O", 0.5747, 0.7019, 0.5072], ["P", 0.5196, 0.2986, 0.7206], ["P", 0.2425, 0.1624, 0.2166], ["O", 0.7545, 0.4347, 0.7943], ["O", 0.0913, 0.9267, 0.4207], ["O", 0.6507, 0.712, 0.9199], ["O", 0.2855, 0.3476, 0.4819], ["O", 0.2829, 0.1813, 0.8967], ["O", 0.435, 0.2271, 0.6462], ["O", 0.7028, 0.9389, 0.804], ["Ta", 0.3559, 0.8977, 0.2087], ["O", 0.4101, 0.6647, 0.6567], ["O", 0.5622, 0.0812, 0.4813], ["P", 0.6767, 0.0256, 0.4996], ["Ta", 0.5711, 0.6783, 0.2324], ["P", 0.6477, 0.634, 0.0252], ["Ta", 0.1134, 0.455, 0.6974], ["O", 0.3304, 0.4429, 0.301], ["O", 0.1304, 0.4557, 0.864], ["O", 0.7611, 0.1889, 0.913], ["O", 0.0996, 0.9835, 0.9864], ["O", 0.8189, 0.0236, 0.1742], ["P", 0.7159, 0.4645, 0.3842], ["Ta", 0.1217, 0.7058, 0.1092], ["O", 0.2797, 0.0892, 0.6736], ["O", 0.4281, 0.502, 0.4815], ["O", 0.6395, 0.2497, 0.7125], ["O", 0.3635, 0.2058, 0.2315], ["O", 0.9393, 0.1271, 0.013], ["O", 0.5455, 0.0733, 0.7965], ["O", 0.6301, 0.6093, 0.7139], ["O", 0.8419, 0.5514, 0.6611], ["Ta", 0.9971, 0.4723, 0.9502], ["O", 0.0318, 0.8352, 0.7944], ["Ta", 0.9642, 0.967, 0.079], ["Ta", 0.7524, 0.6099, 0.8227], ["O", 0.2331, 0.0385, 0.2659], ["O", 0.1792, 0.3181, 0.666], ["O", 0.6561, 0.8925, 0.5192], ["O", 0.837, 0.5272, 0.3964], ["Ta", 0.9159, 0.5961, 0.5186], ["Ta", 0.2518, 0.1981, 0.5608], ["O", 0.646, 0.5411, 0.3017], ["O", 0.7352, 0.3459, 0.3485], ["O", 0.2394, 0.7511, 0.5544], ["O", 0.9019, 0.5826, 0.8968], ["Ta", 0.2464, 0.0467, 0.9779], ["O", 0.7045, 0.6941, 0.1287], ["O", 0.1507, 0.2185, 0.2917], ["O", 0.6214, 0.1597, 0.271], ["O", 0.4786, 0.317, 0.3898], ["O", 0.8531, 0.9058, 0.9702], ["Ta", 0.7072, 0.0978, 0.7737], ["O", 0.3489, 0.1363, 0.452], ["Ta", 0.4778, 0.1453, 0.3468], ["Ta", 0.3897, 0.1211, 0.7896], ["O", 0.6652, 0.7772, 0.3374], ["O", 0.2034, 0.1694, 0.0943], ["O", 0.9299, 0.1521, 0.3417], ["Ta", 0.7831, 0.1447, 0.2618], ["O", 0.3566, 0.003, 0.0836], ["O", 0.0273, 0.4886, 0.5581], ["O", 0.8153, 0.747, 0.7665], ["O", 0.9594, 0.4043, 0.7587], ["O", 0.2389, 0.5536, 0.6496], ["O", 0.2431, 0.8106, 0.1143], ["O", 0.0174, 0.7083, 0.4854], ["P", 0.1034, 0.7276, 0.8081], ["O", 0.707, 0.5296, 0.9781], ["Ta", 0.0714, 0.0783, 0.3557], ["O", 0.2471, 0.5897, 0.1702], ["O", 0.9994, 0.8076, 0.0919], ["O", 0.2349, 0.6135, 0.384], ["O", 0.8256, 0.3386, 0.603], ["O", 0.6566, 0.4865, 0.502], ["O", 0.5316, 0.607, 0.0811], ["O", 0.7948, 0.2396, 0.1223], ["O", 0.0556, 0.6314, 0.7374], ["O", 0.0296, 0.9981, 0.2185], ["O", 0.2889, 0.8321, 0.3394], ["Ta", 0.5386, 0.5629, 0.5956], ["P", 0.6768, 0.771, 0.4666], ["P", 0.2813, 0.6775, 0.6508], ["O", 0.1265, 0.7005, 0.9327], ["O", 0.0454, 0.5477, 0.0778], ["O", 0.9134, 0.3337, 0.9798], ["O", 0.1171, 0.1417, 0.503], ["O", 0.7264, 0.0677, 0.6098], ["O", 0.3356, 0.9819, 0.8603], ["O", 0.8753, 0.049, 0.7688], ["P", 0.8499, 0.2197, 0.0047], ["P", 0.3837, 0.3987, 0.4177], ["O", 0.0893, 0.7284, 0.2681], ["O", 0.7887, 0.7252, 0.5084], ["P", 0.8405, 0.416, 0.6984], ["O", 0.756, 0.0384, 0.4007], ["Ta", 0.8605, 0.8972, 0.8166], ["O", 0.4533, 0.0004, 0.2922], ["O", 0.5145, 0.4225, 0.6811], ["O", 0.2339, 0.7405, 0.7607], ["O", 0.4882, 0.8092, 0.1864], ["O", 0.4252, 0.6253, 0.2866]]}, "structure_after_r2scan": {"lattice_angstrom": [[11.773, 0.342, 0.01], [0.342, 11.522, -0.254], [0.01, -0.254, 12.126]], "sites_fractional": [["O", 0.4483, 0.3044, 0.8297], ["P", 0.3052, 0.5625, 0.2788], ["Ta", 0.1457, 0.7729, 0.4008], ["O", 0.5727, 0.7072, 0.5063], ["P", 0.5082, 0.3098, 0.7186], ["P", 0.2449, 0.1631, 0.2245], ["O", 0.7579, 0.4389, 0.7779], ["O", 0.0802, 0.9293, 0.4137], ["O", 0.6409, 0.7071, 0.9263], ["O", 0.2891, 0.3485, 0.4856], ["O", 0.2831, 0.1929, 0.9108], ["O", 0.4329, 0.23, 0.6463], ["O", 0.6986, 0.9548, 0.8236], ["Ta", 0.3507, 0.892, 0.2129], ["O", 0.4031, 0.6751, 0.6465], ["O", 0.5693, 0.0895, 0.4813], ["P", 0.6854, 0.0311, 0.5014], ["Ta", 0.5711, 0.6614, 0.2266], ["P", 0.644, 0.6189, 0.0199], ["Ta", 0.1167, 0.4599, 0.7011], ["O", 0.3324, 0.4302, 0.3053], ["O", 0.1272, 0.4533, 0.8627], ["O", 0.7516, 0.202, 0.9219], ["O", 0.1095, 0.9893, 0.9881], ["O", 0.8324, 0.0333, 0.1781], ["P", 0.7179, 0.4515, 0.3853], ["Ta", 0.1248, 0.7003, 0.1081], ["O", 0.2826, 0.0924, 0.6766], ["O", 0.4268, 0.5059, 0.478], ["O", 0.6322, 0.26, 0.7191], ["O", 0.3659, 0.201, 0.2411], ["O", 0.9351, 0.1339, 0.0124], ["O", 0.5398, 0.0905, 0.8017], ["O", 0.6252, 0.6169, 0.7077], ["O", 0.8453, 0.5556, 0.6541], ["Ta", 0.9913, 0.472, 0.9446], ["O", 0.0279, 0.8415, 0.8032], ["Ta", 0.9727, 0.9785, 0.0811], ["Ta", 0.7445, 0.6134, 0.8177], ["O", 0.2403, 0.0368, 0.269], ["O", 0.1944, 0.321, 0.671], ["O", 0.6637, 0.8949, 0.5042], ["O", 0.8403, 0.5031, 0.3959], ["Ta", 0.9172, 0.5858, 0.5109], ["Ta", 0.2597, 0.1966, 0.5619], ["O", 0.6504, 0.5228, 0.2999], ["O", 0.7374, 0.3257, 0.3505], ["O", 0.2216, 0.7513, 0.5536], ["O", 0.8953, 0.5868, 0.8929], ["Ta", 0.2537, 0.0509, 0.9817], ["O", 0.7032, 0.6714, 0.1241], ["O", 0.1516, 0.2241, 0.2984], ["O", 0.6224, 0.1454, 0.2695], ["O", 0.484, 0.309, 0.3972], ["O", 0.8608, 0.9131, 0.9743], ["Ta", 0.7043, 0.1097, 0.7796], ["O", 0.3557, 0.1279, 0.4537], ["Ta", 0.4816, 0.1341, 0.3484], ["Ta", 0.3836, 0.1351, 0.7943], ["O", 0.6617, 0.7604, 0.3343], ["O", 0.2095, 0.1723, 0.1053], ["O", 0.9297, 0.1626, 0.3472], ["Ta", 0.7816, 0.1574, 0.268], ["O", 0.355, 0.9877, 0.0855], ["O", 0.0334, 0.4827, 0.5621], ["O", 0.8067, 0.7525, 0.7739], ["O", 0.9638, 0.4026, 0.7518], ["O", 0.2406, 0.5549, 0.6494], ["O", 0.249, 0.7948, 0.1209], ["O", 0.0136, 0.6951, 0.4702], ["P", 0.106, 0.7324, 0.8144], ["O", 0.7051, 0.5159, 0.9602], ["Ta", 0.0714, 0.0863, 0.3586], ["O", 0.2454, 0.5697, 0.1697], ["O", 0.0068, 0.8144, 0.0929], ["O", 0.2375, 0.6124, 0.3773], ["O", 0.8359, 0.3358, 0.5943], ["O", 0.657, 0.4802, 0.4979], ["O", 0.5315, 0.5903, 0.0755], ["O", 0.7897, 0.2508, 0.1282], ["O", 0.0577, 0.6337, 0.7457], ["O", 0.0438, 0.0169, 0.2121], ["O", 0.2814, 0.828, 0.3373], ["Ta", 0.5351, 0.5697, 0.5907], ["P", 0.6745, 0.766, 0.4595], ["P", 0.273, 0.6818, 0.6458], ["O", 0.1357, 0.7053, 0.9324], ["O", 0.0428, 0.5511, 0.0674], ["O", 0.9027, 0.3421, 0.9836], ["O", 0.1244, 0.1477, 0.502], ["O", 0.7223, 0.0613, 0.6179], ["O", 0.342, 0.9901, 0.8605], ["O", 0.8686, 0.054, 0.7745], ["P", 0.8411, 0.2301, 0.0108], ["P", 0.3849, 0.3954, 0.4218], ["O", 0.0884, 0.7258, 0.2625], ["O", 0.7862, 0.7135, 0.501], ["P", 0.8484, 0.4184, 0.6872], ["O", 0.7682, 0.0504, 0.4109], ["Ta", 0.8574, 0.9019, 0.826], ["O", 0.4582, 0.9853, 0.2959], ["O", 0.505, 0.4325, 0.6736], ["O", 0.2289, 0.7488, 0.757], ["O", 0.4871, 0.795, 0.1886], ["O", 0.4262, 0.609, 0.2766]]}, "run_times": ["r²SCAN and HSE06 on the channel's crystal in our DFT code (4 atoms): 11 s on 16 vCPUs (Intel Xeon).", "melt, quench and vibrations of the glass with PET-MAD, 6 runs (105 atoms): 2,458 to 2,575 s each on 4 vCPUs (AMD EPYC).", "r²SCAN relaxation of the glass in our DFT code, 6 runs (105 atoms): 384 to 1,016 s each on 16 vCPUs (AMD EPYC, Intel Xeon).", "levels of the glass in our DFT code, once with HSE06 and twice with dielectric-dependent PBE0, 6 runs (105 atoms): 274 to 601 s each on 16 vCPUs (AMD EPYC, Intel Xeon).", "melt and quench of the insulator on the channel with PET-MAD, 10 runs (282 atoms): 1,013 to 1,696 s each on 16 vCPUs (AMD EPYC, Intel Xeon).", "r²SCAN relaxation of the stack in our DFT code, 10 runs (372 atoms): 425 to 1,345 s each on 16 vCPUs (AMD EPYC, Intel Xeon)."]}